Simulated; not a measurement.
{"material": "amorphous SiO₂/largely crystalline HfO₂ with an oxide layer of Bi, at 10.9×10¹⁴ cations/cm²", "family": "thinner and thicker dipole layers between amorphous silica and largely crystalline hafnia", "design": {"dopant": "Bi", "codopant": null, "share": 50, "cations": 12}, "added_cations_1e14_per_cm2": {"Bi": 10.88}, "method": "Learned potentials made this structure. NEP89 quenched the two films, and PET-MAD relaxed them, and then, with every mass set to 25 u, melted the middle of the stack at 5000 K, held it at 3200 K for 4.5 ps, cooled it to 1400 K in 9 ps and then to 100 K, and relaxed it. r²SCAN at 500 eV (PAW, Γ point, dipole correction) then relaxed it for up to 12 steps, towards 0.12 eV/Å. Atoms tagged 0 stayed where the potentials put them, and those tagged 2 moved as one body. The undoped stacks' and crystalline oxides' values were calculated beforehand in the DFT code, with the same PAW files. A threshold shift is the vacuum step of a blank, which is the same stack with a layer of HfO₂, less this stack's. The blank's layer has as many cations as this one. What HSE06 adds to the blank is taken from a blank with eight. No cell was tested for whether bonds still join the silica to the hafnia.", "check_against_measurements": "At this dose the method failed its check. With La, Al and Y, mean shifts from the blank were 0.37 V off, where predicting no shift gives 0.29, though the three came out in the measured order. From the stack with no layer, which wasn't the check's zero, they were 0.20 V off. The measured values were interpolated or scaled from other doses, and the other elements and quantities are unchecked at this one. No measured shift was compared for Bi.", "limits": "There is no silicon channel, gate metal or fixed charge, and the layer was put at the interface by hand. The potentials have no explicit long-range electrostatics. PET-MAD's energies favour large dipoles more than r²SCAN's do, so it probably exaggerates differences between layers. The slab's free faces can set its gap. The melt's height is fixed by an assumed volume for each oxide, which the added thickness mostly repeats.", "note": "This is one small glass. Its step scatters from glass to glass by 0.6 to 1.2 V, depending on the layer, so only the mean of many is a prediction. A state's shares are as the DFT code divides it among the atoms, and another division would give other shares.", "zero_of_the_shifts": "The blank only adds HfO₂ to HfO₂, which should shift nothing, yet its vacuum step lies 0.41 ± 0.05 V from that of the stack with no layer, for an unknown cause. So the zero of these shifts is unsure by about that much, and those from the blank were mostly more negative than the measured ones.", "threshold_shift_of_all_cells_V": {"mean": -0.987, "standard_error": 0.062, "cells": 127, "mean_from_the_stack_with_no_layer": -0.577}, "r2SCAN": {"vacuum_step_hafnia_less_silica_eV": -0.995, "slab_gap_eV": 3.218, "highest_filled_state_shares": {"O": 0.77, "Si": 0.01, "Hf": 0.01, "Bi": 0.22}, "lowest_empty_state_shares": {"O": 0.44, "Si": 0.03, "Hf": 0.01, "Bi": 0.52}, "threshold_shift_V": -0.073, "largest_force_left_eV_per_angstrom": 0.065, "dopants": {"Bi": {"effective_coordination_number": 3.76, "oxygen_bond_angstrom": 2.194, "share_of_its_oxygens_on_Si": 0.3, "share_of_its_oxygens_on_Hf": 0.37}}, "Si_O_Si_bridges": 44, "oxygens_on_one_Si": 8, "O_O_bonds": 0}, "structure_from_the_learned_potentials": {"cell_angstrom": [10.5, 10.5, 31.0], "elements": "O O Si O Si O Si O O O O Si O Si O O Si O O O O O O Si O O O O Si O O O Si Si Si O O Si O O Si O Si O O Si Si O O Si O Si Si O Si Si O O O O O O O O O O O Si O O Si Si Hf O O Hf O Hf Hf O O O O O O Hf O Hf O O O O O Hf Hf O Hf Hf O O Hf Hf O O Hf Hf Hf O O Hf O Hf O O O O O O Hf Hf O O O Hf O Hf O O O O O O O O O O O O Hf O O O Hf Hf O O O O O O O Bi Bi O O Bi O Bi O O O Bi Bi O Bi Bi O Bi O O Bi O Bi Bi", "tags": "111000110001001010101111110011110111101001001100010100001011100110110101222222112212222211212222122111211211212111222212121211211121111121121121111111111111111111111111111111", "positions_angstrom": [[6.629, 5.569, 10.171], [3.435, 5.519, 9.873], [1.153, 7.645, 11.234], [10.055, 2.446, 8.91], [4.059, 4.326, 5.96], [10.076, 6.903, 7.751], [3.957, 10.051, 13.406], [6.784, 3.002, 10.346], [9.13, 8.247, 5.873], [6.52, 6.773, 7.714], [8.006, 0.011, 5.805], [5.245, 9.652, 10.657], [5.602, 4.932, 5.894], [1.937, 6.441, 5.652], [1.388, 7.571, 9.659], [5.473, 0.71, 6.542], [3.549, 5.688, 11.491], [7.048, 4.171, 7.946], [8.754, 9.266, 11.973], [9.766, 10.467, 7.658], [9.031, 0.563, 10.198], [5.511, 8.298, 9.775], [4.377, 0.33, 9.933], [3.196, 1.318, 9.43], [7.522, 7.044, 12.134], [10.114, 7.142, 11.49], [3.003, 5.303, 5.114], [2.064, 6.485, 7.277], [8.104, 0.206, 11.481], [8.2, 9.809, 18.393], [1.242, 4.371, 8.991], [2.687, 6.273, 15.828], [3.913, 1.186, 6.386], [8.653, 7.829, 11.24], [7.397, 4.259, 9.541], [5.055, 0.46, 14.16], [0.402, 1.231, 12.439], [9.46, 9.825, 6.168], [9.004, 4.583, 9.734], [7.665, 1.368, 7.999], [1.809, 9.397, 5.909], [8.147, 7.872, 9.7], [6.841, 5.403, 6.891], [6.835, 9.361, 7.918], [1.408, 3.411, 13.769], [10.421, 3.76, 9.746], [6.793, 7.977, 8.773], [0.389, 10.054, 5.384], [3.007, 0.001, 5.677], [1.566, 0.311, 11.771], [3.948, 2.685, 5.668], [2.89, 4.321, 8.93], [1.074, 7.456, 8.112], [0.328, 6.162, 5.347], [9.141, 1.09, 8.674], [9.542, 6.713, 6.225], [7.877, 1.152, 12.728], [3.537, 4.511, 7.44], [3.408, 2.922, 9.663], [3.805, 4.237, 12.139], [2.233, 6.63, 11.947], [3.166, 1.264, 7.832], [1.465, 8.93, 7.472], [0.353, 3.57, 11.295], [4.593, 9.276, 12.094], [2.218, 7.992, 5.147], [6.657, 10.358, 10.862], [6.366, 5.966, 11.72], [8.254, 5.712, 6.112], [1.874, 0.82, 10.247], [6.946, 0.243, 7.048], [0.268, 2.857, 12.757], [9.892, 8.754, 25.449], [2.889, 2.256, 23.88], [8.137, 4.66, 25.876], [8.141, 0.846, 24.36], [9.887, 2.259, 23.877], [4.64, 0.846, 24.364], [4.633, 5.102, 20.42], [8.174, 6.364, 22.197], [2.889, 7.504, 23.864], [1.14, 9.898, 25.881], [8.098, 3.612, 21.899], [8.143, 9.903, 25.882], [9.891, 4.977, 24.061], [6.391, 8.755, 25.453], [6.389, 10.231, 24.071], [1.142, 6.092, 24.344], [2.902, 6.433, 20.278], [2.93, 9.136, 20.23], [4.637, 9.902, 25.886], [1.08, 8.865, 21.958], [9.896, 7.505, 23.861], [2.891, 3.51, 25.462], [6.39, 3.513, 25.457], [8.138, 2.217, 25.833], [2.905, 2.509, 21.722], [9.889, 3.511, 25.459], [9.892, 10.231, 24.065], [4.67, 3.636, 21.91], [4.615, 10.331, 20.484], [8.134, 5.051, 20.437], [4.642, 2.215, 25.837], [4.632, 1.109, 22.179], [6.423, 7.71, 21.758], [1.14, 0.845, 24.359], [9.905, 2.485, 21.74], [1.124, 6.31, 22.166], [1.14, 7.456, 25.819], [9.936, 7.65, 21.763], [1.141, 4.654, 25.877], [1.166, 5.028, 20.505], [1.27, 9.185, 11.769], [4.682, 8.886, 21.993], [6.39, 4.978, 24.056], [8.143, 7.462, 25.815], [6.386, 2.257, 23.877], [2.892, 4.975, 24.063], [2.938, 7.776, 21.768], [8.141, 6.095, 24.342], [4.658, 6.364, 22.167], [4.642, 4.659, 25.878], [4.895, 9.962, 18.378], [2.89, 8.753, 25.452], [1.194, 5.564, 18.352], [8.089, 10.473, 20.425], [1.136, 2.212, 25.834], [6.422, 6.385, 20.269], [7.553, 4.048, 15.511], [10.224, 2.149, 16.061], [6.392, 7.508, 23.863], [2.882, 1.128, 20.203], [1.142, 1.1, 22.218], [8.236, 5.051, 18.328], [8.367, 8.903, 21.676], [6.359, 3.863, 19.986], [4.644, 7.461, 25.815], [2.848, 0.55, 12.725], [6.37, 2.5, 21.72], [2.89, 10.229, 24.068], [2.866, 3.92, 20.186], [6.403, 1.119, 20.241], [4.641, 6.094, 24.342], [1.25, 10.323, 20.556], [4.878, 6.561, 11.885], [9.894, 1.024, 20.267], [4.47, 5.413, 18.32], [0.171, 9.165, 19.336], [6.39, 9.104, 20.238], [9.365, 3.225, 13.491], [3.264, 9.039, 14.48], [8.378, 1.872, 14.939], [4.782, 0.624, 16.44], [6.317, 1.968, 16.848], [9.811, 6.448, 20.157], [5.556, 2.918, 12.089], [7.96, 7.156, 15.606], [6.482, 8.542, 18.08], [10.272, 5.294, 15.808], [9.943, 3.909, 20.225], [8.996, 10.043, 15.436], [8.598, 5.404, 14.36], [1.173, 3.653, 15.853], [8.125, 1.112, 22.205], [2.936, 6.836, 17.914], [10.18, 10.139, 17.352], [1.158, 3.594, 22.012], [1.628, 7.673, 14.76], [6.611, 4.685, 12.697], [0.788, 8.374, 16.601], [6.434, 4.087, 17.446], [6.18, 9.525, 16.17], [9.818, 6.486, 17.708], [7.456, 8.935, 14.566]]}, "structure_after_r2SCAN": {"cell_angstrom": [10.5, 10.5, 31.0], "elements": "O O Si O Si O Si O O O O Si O Si O O Si O O O O O O Si O O O O Si O O O Si Si Si O O Si O O Si O Si O O Si Si O O Si O Si Si O Si Si O O O O O O O O O O O Si O O Si Si Hf O O Hf O Hf Hf O O O O O O Hf O Hf O O O O O Hf Hf O Hf Hf O O Hf Hf O O Hf Hf Hf O O Hf O Hf O O O O O O Hf Hf O O O Hf O Hf O O O O O O O O O O O O Hf O O O Hf Hf O O O O O O O Bi Bi O O Bi O Bi O O O Bi Bi O Bi Bi O Bi O O Bi O Bi Bi", "tags": "111000110001001010101111110011110111101001001100010100001011100110110101222222112212222211212222122111211211212111222212121211211121111121121121111111111111111111111111111111", "positions_angstrom": [[6.639, 5.54, 10.176], [3.474, 5.496, 9.855], [1.186, 7.588, 11.225], [10.055, 2.446, 8.91], [4.059, 4.326, 5.96], [10.076, 6.903, 7.751], [4.011, 10.028, 13.396], [6.861, 2.974, 10.343], [9.13, 8.247, 5.873], [6.52, 6.773, 7.714], [8.006, 0.011, 5.805], [5.268, 9.647, 10.64], [5.602, 4.932, 5.894], [1.937, 6.441, 5.652], [1.41, 7.552, 9.65], [5.473, 0.71, 6.542], [3.607, 5.637, 11.471], [7.048, 4.171, 7.946], [8.782, 9.246, 11.92], [9.766, 10.467, 7.658], [9.061, 0.543, 10.182], [5.511, 8.285, 9.767], [4.392, 0.326, 9.934], [3.2, 1.298, 9.428], [7.566, 7.014, 12.11], [10.138, 7.107, 11.471], [3.003, 5.303, 5.114], [2.064, 6.485, 7.277], [8.119, 0.187, 11.444], [8.442, 9.425, 18.242], [1.25, 4.383, 8.958], [2.964, 6.108, 15.719], [3.913, 1.186, 6.386], [8.682, 7.8, 11.206], [7.426, 4.25, 9.538], [5.076, 0.47, 14.155], [0.432, 1.151, 12.387], [9.46, 9.825, 6.168], [9.031, 4.592, 9.731], [7.665, 1.368, 7.999], [1.809, 9.397, 5.909], [8.161, 7.851, 9.674], [6.841, 5.403, 6.891], [6.835, 9.361, 7.918], [1.539, 3.288, 13.67], [10.445, 3.76, 9.727], [6.793, 7.977, 8.773], [0.389, 10.054, 5.384], [3.007, 0.001, 5.677], [1.61, 0.24, 11.743], [3.948, 2.685, 5.668], [2.896, 4.306, 8.927], [1.074, 7.456, 8.112], [0.328, 6.162, 5.347], [9.141, 1.09, 8.674], [9.542, 6.713, 6.225], [7.866, 1.141, 12.678], [3.537, 4.511, 7.44], [3.376, 2.903, 9.663], [3.9, 4.192, 12.105], [2.265, 6.558, 11.913], [3.166, 1.264, 7.832], [1.465, 8.93, 7.472], [0.423, 3.535, 11.253], [4.672, 9.265, 12.094], [2.218, 7.992, 5.147], [6.688, 10.349, 10.793], [6.401, 5.931, 11.729], [8.254, 5.712, 6.112], [1.886, 0.75, 10.216], [6.946, 0.243, 7.048], [0.363, 2.777, 12.691], [10.164, 8.284, 25.305], [3.16, 1.787, 23.736], [8.409, 4.191, 25.731], [8.413, 0.377, 24.216], [10.158, 1.789, 23.733], [4.911, 0.377, 24.219], [4.887, 4.671, 20.302], [8.438, 5.902, 22.054], [3.161, 7.035, 23.72], [1.412, 9.429, 25.737], [8.365, 3.157, 21.765], [8.415, 9.433, 25.737], [10.162, 4.508, 23.917], [6.663, 8.286, 25.309], [6.661, 9.762, 23.927], [1.414, 5.622, 24.199], [3.138, 5.993, 20.167], [3.201, 8.682, 20.095], [4.909, 9.432, 25.742], [1.325, 8.415, 21.787], [10.167, 7.035, 23.717], [3.163, 3.04, 25.318], [6.662, 3.044, 25.313], [8.41, 1.747, 25.688], [3.162, 2.059, 21.579], [10.16, 3.041, 25.315], [10.164, 9.762, 23.921], [4.923, 3.194, 21.777], [4.874, 9.892, 20.362], [8.404, 4.606, 20.313], [4.913, 1.745, 25.693], [4.894, 0.665, 22.041], [6.694, 7.27, 21.606], [1.412, 0.376, 24.215], [10.168, 2.027, 21.593], [1.379, 5.851, 22.037], [1.412, 6.986, 25.675], [10.198, 7.194, 21.654], [1.412, 4.185, 25.733], [1.423, 4.584, 20.368], [1.321, 9.119, 11.764], [4.953, 8.435, 21.857], [6.662, 4.508, 23.911], [8.415, 6.993, 25.67], [6.657, 1.788, 23.732], [3.164, 4.505, 23.919], [3.199, 7.336, 21.642], [8.413, 5.626, 24.197], [4.926, 5.914, 22.021], [4.914, 4.189, 25.733], [5.117, 9.62, 18.27], [3.162, 8.284, 25.307], [1.426, 5.227, 18.21], [8.336, 10.037, 20.293], [1.408, 1.742, 25.69], [6.686, 5.967, 20.114], [7.726, 3.915, 15.381], [10.393, 2.026, 15.974], [6.664, 7.038, 23.718], [3.143, 0.686, 20.056], [1.409, 0.642, 22.063], [8.525, 4.704, 18.208], [8.632, 8.441, 21.507], [6.62, 3.455, 19.863], [4.916, 6.992, 25.67], [2.894, 0.496, 12.684], [6.629, 2.068, 21.587], [3.162, 9.76, 23.924], [3.128, 3.479, 20.044], [6.669, 0.695, 20.109], [4.912, 5.624, 24.198], [1.514, 9.868, 20.392], [4.915, 6.534, 11.888], [10.148, 0.569, 20.12], [4.679, 5.084, 18.206], [0.453, 8.757, 19.116], [6.646, 8.674, 20.081], [9.472, 3.137, 13.436], [3.342, 9.0, 14.465], [8.532, 1.747, 14.904], [4.973, 0.447, 16.42], [6.545, 1.787, 16.741], [10.091, 6.014, 20.035], [5.672, 2.871, 12.108], [8.126, 7.005, 15.541], [6.686, 8.217, 17.877], [10.488, 5.133, 15.686], [10.199, 3.46, 20.084], [9.192, 9.858, 15.325], [8.797, 5.28, 14.264], [1.362, 3.478, 15.758], [8.393, 0.652, 22.062], [3.17, 6.529, 17.842], [10.388, 9.864, 17.226], [1.417, 3.144, 21.864], [1.842, 7.465, 14.671], [6.684, 4.666, 12.705], [0.923, 8.112, 16.466], [6.67, 3.895, 17.328], [6.338, 9.354, 16.044], [10.07, 6.234, 17.657], [7.647, 8.766, 14.477]]}, "run_times": ["melt and quench of 2 cells with the learned potential PET-MAD, 64 runs (174 atoms): 2,103 to 5,799 s each on 4 vCPUs (AMD EPYC, Intel Xeon).", "r²SCAN relaxation, 127 runs (174 atoms): 125 to 728 s each on 16 vCPUs (AMD EPYC, Intel Xeon).", "HSE06 single point, 4 runs (174 atoms): 515 to 901 s each on 16 vCPUs (AMD EPYC)."]}